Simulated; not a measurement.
{"formula": "CaPaCl6", "space_group": "R-3", "property": "orbital make-up of the electronic states", "method": {"name": "r²SCAN+rVV10, with Löwdin's projections of the states", "program": "our DFT code", "known_error": "In our tests on 61 crystals, our DFT code and VASP agreed within 0.05 eV on a centre and 1 point on a share nine times in ten, but another choice of orbitals often changes a share by 10 to 60% of itself, and typically moves a centre by 0.1 eV, or by 0.3 for an early metal's d and 0.7 for a metal's p."}, "notes": ["Our DFT code projects the states on free atoms' orbitals, made orthogonal by Löwdin's method, and our own script averages over energy, so counts and shares are approximate.", "A shell's centre is the mean energy of the middle 80% of its filled states, over all its element's atoms, and its marks are the means around their 10% and 90% points. Its count includes its share of the bonds, so a formally empty shell has one too.", "Energies are from the valence-band top, and states are counted down to −12 eV, or −17 for Pa 6d and Cl 3p. A shell may have gaps between its marks, so its centre is a mean and needn't be a level. Weight in a distant band can pull a mark far out, and the centre too.", "In reality the 5f states of Pa are much changed by spin–orbit coupling and by correlation, which are left out, so their figures are only a rough guide.", "The shares of the highest filled and the lowest empty state are means over any states that are degenerate with them. Those within 0.3 eV can differ, since a flatter band nearby can outweigh that state.", "The rest of the states lies in shells that aren't named, such as most elements' outer s, or in no orbital, as between the atoms. Most metals' empty p shells aren't projected on, so their neighbours' counts and shares take in part of that weight.", "The empty d shell of Ca is projected on for the shares, and not for the counts.", "The d shells of Ca and Pa are wide enough to take in part of the neighbours' states, so their weight in the filled states can be too high.", "The remaining notes are on the crystal's structure and ground state.", "Few compounds of Pa have been made, so a missing competing phase is likelier than usual.", "A partly filled 5f shell has several states in r²SCAN, and a calculation can end in one that is up to 0.1 eV per atom above the lowest, with another gap and another ranking of the magnetic orders.", "r²SCAN puts the filled 5f levels of protactinium too high and the empty ones too low, so the real gap may be much wider than r²SCAN's, as it was by 1.5 to 2 eV in our tests of three dioxides.", "With spin–orbit coupling a gap in r²SCAN+rVV10 is usually too narrow, so it needn't be nearer the real one than the gap without.", "r²SCAN+rVV10 can choose the wrong magnetic order, or give one to a crystal that really has none."], "caution": "The crystal's structure or ground state is in some doubt; see the notes after the results.", "values": {"filled_shells": {"Pa 6d": {"electrons_per_atom": 2.1, "centre_eV": null, "lower_mark_eV": null, "upper_mark_eV": -3.9}, "Pa 5f": {"electrons_per_atom": 1.8, "centre_eV": -1.58, "lower_mark_eV": -4.2, "upper_mark_eV": 0.0}, "Cl 3p": {"electrons_per_atom": 5.4, "centre_eV": -4.01, "lower_mark_eV": -5.2, "upper_mark_eV": -3.2}}, "shares_within_0.3_eV_of_the_valence_band_top_percent": {"Pa 5f": 100}, "shares_within_0.3_eV_of_the_conduction_band_bottom_percent": {"Pa 5f": 86, "Cl 3p": 9, "Ca 3d": 1, "the rest": 3}, "shares_of_the_highest_filled_state_percent": {"Pa 5f": 99}, "shares_of_the_lowest_empty_state_percent": {"Pa 5f": 85, "Cl 3p": 7, "Ca 3d": 4, "the rest": 4}, "other_spins_edge_below_the_valence_band_top_eV": 3.03, "other_spins_edge_above_the_conduction_band_bottom_eV": 0.42, "top_and_bottom_have_opposite_spins": false}, "structure": {"cell": {"a": 6.545, "c": 18.582}, "sites": [["Ca", "3a", 0, 0, 0], ["Pa", "3b", 0, 0, 0.5], ["Cl", "18f", 0.0077, 0.3309, 0.2491]], "relaxed_in": "r²SCAN+rVV10", "starting_structure": "a calculated one from the Alexandria database"}, "ground_state": {"method": "r²SCAN+rVV10", "program": "our DFT code", "energy_above_hull_meV_per_atom": 23, "magnetic_order": "ferromagnetic", "kind_of_order_is_decided_in_this_method": false}, "notes_on_the_results": {"notes": ["Part of Pa 6d lies far down, among the s bands, which pull its lower mark down to −16.3 eV, and can pull its centre too, which comes out at −6.97 eV, so neither is given as a value.", "The remaining notes are on the crystal's structure and ground state.", "The ground state's moments on protactinium are the spins alone, without the orbital moments that spin–orbit coupling brings. The real moments on protactinium, and their order, may be quite different, or they may vanish.", "The magnetic order is undecided, since the lowest states are too close to rank with confidence.", "The gap depends on the order: in r²SCAN+rVV10 and on the same k-points, another state, with opposed spins and no net moment, has a gap that is 0.05 eV wider."]}, "run_times": {"this_property": ["Our DFT code, r²SCAN+rVV10 single point with density of states, 2 runs (8 atoms, 5×5×5 k-mesh, 10×10×10 k-mesh for the density of states, spin-polarised): 37 to 60 s each on 16 vCPUs (Intel Xeon).", "Of these, the runs added for the analysis of the shells (methods run: r²SCAN+rVV10) used 16 vCPU-minutes.", "Of these, the runs added for the analysis of the band edges (methods run: r²SCAN+rVV10) used 9.9 vCPU-minutes.", "A calculation may also rest on runs that weren't added for it."]}}